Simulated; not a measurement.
{"formula": "Ti3CuO", "space_group": "Cmcm", "property": "relaxed structure and formation energy", "method": {"name": "r²SCAN", "program": "dft", "known_error": "On compounds other than oxides and halides in our tests, it missed measured formation enthalpies by 0.06 eV per atom and volumes by 1.6% on average. Its competing phases and elements may have used one too. Put on one zero, their energies agreed within 0.13 meV per atom in nine of ten, but about one magnetic run in fifty ended in another state."}, "notes": ["A learned potential took the relaxation's first steps, and DFT finished it. No distortion of lower symmetry was looked for, except any that an order of spins or orbitals brings, so the crystal may be unstable against one.", "The hull is built from a list of measured and predicted phases of these elements, in the same method. Most of those were relaxed by a learned potential and then loosely by DFT, which in a few left the potential's cell as it was.", "In our tests the cohesive energies of 22 transition metals missed by 0.4 eV per atom on average, and a compound carries its elements' errors in proportion.", "The states at the Fermi level are averaged over about 0.1 eV.", "A label such as Ti1 counts that element's sites, in the structure's order.", "The formation energy is relative to ω-Ti (lower in r²SCAN than its usual form), fcc Cu and O₂ molecules.", "Our list of phases has no other structure of this formula, so none was compared.", "r²SCAN binds monovalent Cu in oxides too weakly against divalent Cu and the metal, by about 0.1 eV for each Cu atom in our test against measurement. So it makes Cu₂O unstable against CuO and Cu, though the real one is stable."], "values": {"formation_energy_eV_per_atom": -1.248, "energy_above_hull_meV_per_atom": 27, "cohesive_energy_eV_per_atom": 5.41, "band_gap_eV": 0.0, "states_at_fermi_level_per_eV_per_atom": 0.74, "unenhanced_sommerfeld_coefficient_mJ_per_K2_per_mol_of_atoms": 1.75, "density_g_per_cm3": 5.71, "volume_Å3_per_atom": 12.97, "magnetic_order": "none", "dimensions_of_bonding": 3, "is_polar": false, "nearest_neighbours_Å": {"Ti–O": 2.08, "Ti–Cu": 2.57}, "neighbours": {"Ti1": "2 O at 2.10 Å (153° apart), 3 Cu (2 at 2.57 and 1 at 3.12 Å) and 10 Ti (4 at 2.90, 4 at 3.01 and 2 at 3.07 Å)", "Ti2": "2 O at 2.08 Å (95° apart), 3 Cu (2 at 2.58 and 1 at 2.73 Å) and 10 Ti at 2.80 to 3.28 Å", "Cu": "9 Ti (8 at 2.57 to 2.73 and 1 at 3.12 Å) and 2 Cu at 3.07 Å", "O": "6 Ti (4 at 2.08 and 2 at 2.10 Å) [OTi₆ octahedron, angles 85 to 95°]"}, "lowest_mixture_of_other_formulas": [{"formula": "Ti4Cu2O", "space_group": "Fd-3m", "share_of_atoms": 0.7, "formation_energy_eV_per_atom": -0.97, "structure_is_from": "the Materials Project"}, {"formula": "Ti2O", "space_group": "Pnnm", "share_of_atoms": 0.3, "formation_energy_eV_per_atom": -1.986, "structure_is_by_analogy": true}], "energy_above_that_mixture_meV_per_atom": 27}, "structure": {"cell": {"a": 3.067, "b": 10.353, "c": 8.171}, "sites": [["Ti", "4c", 0, 0.0478, 0.25], ["Ti", "8f", 0, 0.3702, 0.0493], ["Cu", "4c", 0, 0.7468, 0.25], ["O", "4a", 0, 0, 0]], "relaxed_in": "r²SCAN", "before_relaxation": {"source": "a calculated one, made by putting other elements into a structure from the Materials Project or the Crystallography Open Database and relaxing it with the learned potential PET-OMat", "space_group": "Cmcm", "cell": {"a": 3.08, "b": 10.352, "c": 8.241}, "sites": [["Ti", "4c", 0, 0.0474, 0.25], ["Ti", "8f", 0, 0.3682, 0.046], ["Cu", "4c", 0, 0.7501, 0.25], ["O", "4a", 0, 0, 0]]}}, "notes_on_the_results": {"notes": ["The relaxed crystal is itself among the listed phases, one from Alexandria.", "No lower state came from starting with parallel or opposed spins. The first, coarse run had moments, which died in the relaxation."]}, "run_times": {"relaxation_and_ground_state": ["The learned potential PET-MAD, first guess at the structure, which DFT may not use (10 atoms): 13 s on 4 vCPUs (Intel Xeon).", "r²SCAN single point, 8 runs (10 atoms): from 12 s (288 k-points, light settings) to 38 s (288 k-points, spin-polarised, light settings) on 4 vCPUs (AMD EPYC), summing to 3.2 min.", "r²SCAN single point, 3 runs (spin-polarised, light settings): from 6 s (10 atoms, 288 k-points) to 22 s (20 atoms, 144 k-points) on 16 vCPUs (AMD EPYC), summing to 47 s.", "r²SCAN relaxation, 2 runs (10 atoms, 288 k-points, spin-polarised, 6 steps): 22 s each on 16 vCPUs (AMD EPYC).", "r²SCAN single point with band energies (10 atoms, 432 k-points, bands at 283 k-points): 16 s on 16 vCPUs (AMD EPYC).", "Together these used 42 vCPU-minutes."]}}